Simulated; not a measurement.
{"material": "amorphous SiO₂/largely crystalline HfO₂ with an oxide layer of 75% Dy and 25% Ti", "family": "dipole layers between amorphous silica and largely crystalline hafnia", "design": {"dopant": "Dy", "codopant": "Ti", "share": 25}, "added_cations_1e14_per_cm2": {"Dy": 5.44, "Ti": 1.81}, "method": "Learned potentials made this structure. NEP89 quenched the two films, and PET-MAD relaxed them, and then, with every mass set to 25 u, melted the middle of the stack at 5000 K, held it at 3200 K for 4.5 ps, cooled it to 1400 K in 9 ps and then to 100 K, and relaxed it. r²SCAN in our DFT code at 500 eV (PAW, Γ point, dipole correction) then relaxed it for up to 12 steps, towards 0.12 eV/Å. Atoms tagged 0 stayed where the potentials put them, and those tagged 2 moved as one body. The undoped stacks' and crystalline oxides' values were calculated beforehand in our DFT code, with the same PAW files. A threshold shift is the vacuum step of a blank, which is the same stack with a layer of HfO₂, less this stack's. The learned potential is poor for open 4f shells, so it melted Y in place of Dy, and only the DFT relaxation tells the two apart. There Dy is trivalent, with its 4f electrons held in the core, so their levels are left out of the gap.", "check_against_measurements": "This method missed its check: for six elements, differences between mean shifts were 0.32 V off, where 0.25 was allowed and predicting no change gives 0.44. That supports a large change's direction, and not its size. The other quantities are unchecked. Measured with Dy alone, in other stacks: about −0.25 V from a 1 nm cap, of which an unknown share reached the interface (Van Elshocht et al., Journal of Vacuum Science and Technology B 27, 209, 2009). Measured with Ti alone, in other stacks: about +0.25 V for 1 nm of its oxide (Maeng et al., Applied Physics Letters 96, 082905, 2010).", "limits": "There is no silicon channel, gate metal or fixed charge, and the layer was put at the interface by hand. The potentials have no explicit long-range electrostatics. PET-MAD's energies favour large dipoles more than r²SCAN's do, so it probably exaggerates differences between layers. The slab's free faces can set its gap. The melt's height is fixed by an assumed volume for each oxide, which the added thickness mostly repeats.", "note": "This is one small glass. Its step scatters from glass to glass by 0.6 to 1.2 V, depending on the layer, so only the mean of many is a prediction. A state's shares are as our DFT code divides it among the atoms, and another division would give other shares.", "caution": "Some of these results are doubtful; see the notes after them.", "zero_of_the_shifts": "The blank only adds HfO₂ to HfO₂, which should shift nothing, yet its vacuum step lies 0.26 ± 0.05 V from that of the stack with no layer, for an unknown cause. So the zero of these shifts is unsure by about that much, and those from the blank were mostly more negative than the measured ones. This layer's mean shift is negative from the blank and positive from the stack with no layer, so the calculation doesn't show which way it moves a threshold.", "threshold_shift_of_all_cells_V": {"mean": -0.188, "standard_error": 0.069, "cells": 127, "mean_from_the_stack_with_no_layer": 0.077}, "r2SCAN": {"vacuum_step_hafnia_less_silica_eV": -1.183, "slab_gap_eV": 3.981, "highest_filled_state_shares": {"O": 0.95, "Si": 0.0, "Hf": 0.04, "Ti": 0.0, "Dy": 0.0}, "lowest_empty_state_shares": {"O": 0.23, "Si": 0.0, "Hf": 0.04, "Ti": 0.7, "Dy": 0.03}, "threshold_shift_V": -0.44, "largest_force_left_eV_per_angstrom": 0.051, "dopants": {"Dy": {"effective_coordination_number": 4.95, "oxygen_bond_angstrom": 2.238, "share_of_its_oxygens_on_Si": 0.08, "share_of_its_oxygens_on_Hf": 0.72}, "Ti": {"effective_coordination_number": 3.85, "oxygen_bond_angstrom": 1.828, "share_of_its_oxygens_on_Si": 0.0, "share_of_its_oxygens_on_Hf": 0.38}}, "Si_O_Si_bridges": 47, "oxygens_on_one_Si": 2, "O_O_bonds": 0}, "structure_from_the_learned_potentials": {"cell_angstrom": [10.5, 10.5, 29.0], "elements": "O Si O Si O O O Si Si Si Si O O O O O O O Si O O O O O O O O Si Si O O O Si Si Si Si O O O O O Si O Si Si O O Si O O O Si Si Si O O Si O O O O O O O O O O Si Si O O Si O O O O Hf O Hf O Hf O O O O O O O Hf O O O O Hf O Hf Hf Hf Hf Hf O O O O O O O O Hf Hf O O O O O O O O Hf Hf O O Hf O Hf O O Hf O Hf O Hf O O Hf O Hf O Hf Hf O Hf O O O O Ti Dy Dy O O O O Ti O O O O O Dy O O Dy Dy Dy", "tags": "111000110111011110001100110111010010110011110001111000000001000001000001122112111111121221121221221122221211112111222112122222222112112122121122111111111111111111111", "positions_angstrom": [[8.15, 5.239, 12.007], [1.94, 1.789, 12.119], [6.258, 2.659, 9.311], [8.991, 2.382, 6.282], [5.299, 9.043, 7.181], [9.316, 6.219, 5.196], [0.408, 1.861, 12.786], [7.674, 0.565, 11.383], [4.609, 7.704, 7.764], [1.934, 4.727, 11.265], [5.497, 2.392, 10.708], [1.841, 1.049, 10.644], [9.418, 9.768, 7.544], [8.378, 1.058, 12.75], [7.118, 5.297, 9.66], [2.936, 6.055, 11.314], [4.44, 7.646, 9.415], [3.86, 3.095, 8.07], [1.38, 1.75, 6.641], [6.755, 5.609, 5.189], [4.37, 5.123, 9.424], [3.763, 6.99, 15.212], [10.026, 8.776, 5.195], [5.055, 3.831, 5.93], [5.915, 3.707, 11.569], [8.374, 1.289, 10.089], [8.08, 2.36, 7.636], [4.317, 6.377, 10.453], [9.577, 5.832, 11.406], [9.538, 7.368, 11.9], [10.437, 7.407, 7.394], [6.119, 1.036, 11.404], [5.292, 5.45, 5.862], [2.692, 6.386, 6.213], [2.877, 1.25, 9.384], [8.342, 5.941, 8.822], [5.598, 6.303, 11.449], [9.63, 5.684, 9.783], [0.071, 2.704, 6.554], [8.96, 0.892, 5.578], [1.932, 4.27, 9.685], [9.896, 0.652, 13.175], [2.346, 3.412, 12.115], [9.518, 8.866, 11.303], [9.948, 10.167, 6.045], [8.339, 5.241, 7.381], [8.464, 3.611, 5.363], [7.398, 1.636, 8.845], [7.992, 9.47, 11.222], [10.331, 9.827, 12.309], [6.434, 6.138, 16.37], [4.161, 2.634, 6.547], [5.199, 0.071, 7.696], [8.218, 5.172, 5.762], [0.951, 0.298, 6.043], [2.693, 2.35, 5.876], [10.4, 7.28, 5.763], [2.547, 5.174, 7.306], [3.906, 0.121, 8.674], [10.218, 8.791, 9.83], [8.208, 7.57, 8.663], [5.4, 6.366, 7.229], [3.919, 6.022, 5.179], [6.625, 0.3, 8.404], [1.715, 1.569, 8.204], [3.952, 2.126, 10.356], [4.995, 1.237, 6.57], [9.597, 8.398, 8.394], [3.162, 4.442, 8.634], [3.12, 7.67, 7.107], [1.366, 6.71, 5.361], [6.695, 5.099, 11.225], [7.97, 8.013, 18.005], [1.869, 9.698, 23.817], [1.87, 6.2, 23.821], [5.412, 2.818, 20.128], [3.968, 4.475, 19.697], [1.867, 2.698, 23.817], [6.82, 9.686, 18.581], [8.184, 6.24, 19.904], [4.066, 0.957, 19.713], [2.646, 4.495, 18.095], [3.114, 1.072, 17.776], [7.879, 4.537, 18.148], [5.437, 8.061, 18.109], [4.274, 4.45, 21.808], [8.202, 2.547, 19.666], [9.524, 4.456, 21.806], [3.02, 7.949, 23.393], [5.453, 9.657, 20.18], [0.174, 9.67, 20.151], [9.527, 7.948, 21.808], [0.16, 7.834, 18.226], [3.016, 0.948, 23.39], [6.795, 0.951, 22.004], [1.406, 6.16, 18.474], [0.434, 9.698, 22.288], [5.685, 6.2, 22.292], [4.085, 7.961, 19.674], [9.316, 7.96, 19.713], [9.52, 0.955, 21.805], [1.549, 4.45, 22.003], [9.56, 9.702, 23.756], [9.558, 2.703, 23.757], [0.188, 6.089, 20.137], [9.562, 6.2, 23.763], [1.22, 2.635, 16.233], [2.909, 2.646, 19.849], [4.905, 1.003, 16.431], [9.299, 4.407, 19.671], [6.799, 4.451, 22.002], [2.885, 6.274, 19.922], [0.094, 4.455, 18.032], [5.439, 6.249, 20.087], [4.27, 0.95, 21.807], [7.121, 6.2, 23.82], [4.311, 9.701, 23.765], [0.202, 2.79, 20.085], [6.634, 2.943, 18.424], [8.266, 0.95, 23.389], [3.006, 9.697, 19.787], [4.311, 6.198, 23.761], [8.27, 7.949, 23.392], [1.554, 7.949, 22.001], [3.016, 4.448, 23.391], [7.118, 2.702, 23.818], [6.801, 7.948, 22.003], [5.681, 2.701, 22.291], [7.12, 9.699, 23.818], [9.428, 0.863, 19.636], [0.39, 1.019, 18.24], [5.682, 9.699, 22.292], [6.272, 2.642, 16.473], [8.15, 9.659, 20.093], [0.431, 2.7, 22.288], [3.905, 2.362, 15.42], [8.268, 4.45, 23.391], [1.545, 0.949, 22.001], [1.507, 2.698, 18.29], [0.433, 6.201, 22.292], [7.543, 7.969, 14.776], [6.748, 6.261, 18.429], [4.276, 7.956, 21.81], [4.308, 2.7, 23.76], [6.56, 10.066, 16.375], [9.956, 0.345, 14.75], [2.345, 7.7, 16.014], [0.211, 4.445, 15.778], [4.969, 4.306, 15.709], [5.664, 0.975, 18.402], [3.976, 9.921, 15.629], [1.353, 9.266, 15.987], [1.273, 6.248, 16.249], [7.443, 6.062, 14.745], [0.469, 5.148, 11.883], [6.119, 5.086, 14.072], [2.792, 7.745, 17.846], [2.765, 0.944, 13.169], [8.935, 5.16, 14.986], [5.49, 8.242, 15.755], [5.301, 4.546, 18.146], [8.459, 0.285, 17.892], [1.465, 9.662, 18.274], [2.065, 0.833, 15.159], [8.713, 9.537, 16.018]]}, "structure_after_r2SCAN": {"cell_angstrom": [10.5, 10.5, 29.0], "elements": "O Si O Si O O O Si Si Si Si O O O O O O O Si O O O O O O O O Si Si O O O Si Si Si Si O O O O O Si O Si Si O O Si O O O Si Si Si O O Si O O O O O O O O O O Si Si O O Si O O O O Hf O Hf O Hf O O O O O O O Hf O O O O Hf O Hf Hf Hf Hf Hf O O O O O O O O Hf Hf O O O O O O O O Hf Hf O O Hf O Hf O O Hf O Hf O Hf O O Hf O Hf O Hf Hf O Hf O O O O Ti Dy Dy O O O O Ti O O O O O Dy O O Dy Dy Dy", "tags": "111000110111011110001100110111010010110011110001111000000001000001000001122112111111121221121221221122221211112111222112122222222112112122121122111111111111111111111", "positions_angstrom": [[8.219, 5.241, 11.979], [1.983, 1.838, 12.095], [6.303, 2.655, 9.345], [8.991, 2.382, 6.282], [5.299, 9.043, 7.181], [9.316, 6.219, 5.196], [0.442, 1.905, 12.667], [7.746, 0.575, 11.43], [4.609, 7.704, 7.764], [1.97, 4.752, 11.249], [5.542, 2.394, 10.742], [1.886, 1.071, 10.636], [9.418, 9.768, 7.544], [8.485, 1.031, 12.795], [7.129, 5.307, 9.675], [2.967, 6.075, 11.307], [4.461, 7.644, 9.412], [3.86, 3.095, 8.07], [1.38, 1.75, 6.641], [6.755, 5.609, 5.189], [4.374, 5.12, 9.424], [4.351, 6.988, 15.09], [10.026, 8.776, 5.195], [5.055, 3.831, 5.93], [5.944, 3.726, 11.588], [8.407, 1.271, 10.097], [8.08, 2.36, 7.636], [4.351, 6.377, 10.452], [9.629, 5.842, 11.367], [9.592, 7.372, 11.882], [10.437, 7.407, 7.394], [6.194, 1.064, 11.466], [5.292, 5.45, 5.862], [2.692, 6.386, 6.213], [2.904, 1.266, 9.376], [8.342, 5.941, 8.822], [5.625, 6.305, 11.461], [9.657, 5.696, 9.746], [0.071, 2.704, 6.554], [8.96, 0.892, 5.578], [1.938, 4.271, 9.68], [10.039, 0.659, 13.158], [2.41, 3.45, 12.098], [9.57, 8.875, 11.3], [9.948, 10.167, 6.045], [8.339, 5.241, 7.381], [8.464, 3.611, 5.363], [7.422, 1.621, 8.857], [8.041, 9.473, 11.26], [10.427, 9.834, 12.265], [7.122, 5.989, 16.383], [4.161, 2.634, 6.547], [5.199, 0.071, 7.696], [8.218, 5.172, 5.762], [0.951, 0.298, 6.043], [2.693, 2.35, 5.876], [10.4, 7.28, 5.763], [2.547, 5.174, 7.306], [3.906, 0.121, 8.674], [10.24, 8.786, 9.815], [8.208, 7.57, 8.663], [5.4, 6.366, 7.229], [3.919, 6.022, 5.179], [6.625, 0.3, 8.404], [1.715, 1.569, 8.204], [4.006, 2.118, 10.356], [4.995, 1.237, 6.57], [9.597, 8.398, 8.394], [3.162, 4.442, 8.634], [3.12, 7.67, 7.107], [1.366, 6.71, 5.361], [6.735, 5.11, 11.249], [8.75, 7.851, 18.015], [2.695, 9.54, 23.814], [2.696, 6.042, 23.819], [6.236, 2.662, 20.13], [4.781, 4.313, 19.704], [2.694, 2.54, 23.815], [7.596, 9.529, 18.593], [8.992, 6.072, 19.898], [4.86, 0.801, 19.723], [3.475, 4.333, 18.067], [3.887, 0.937, 17.779], [8.699, 4.372, 18.119], [6.202, 7.9, 18.112], [5.1, 4.293, 21.805], [9.016, 2.399, 19.676], [10.35, 4.298, 21.804], [3.846, 7.791, 23.39], [6.256, 9.499, 20.184], [0.984, 9.515, 20.135], [10.354, 7.79, 21.806], [0.961, 7.667, 18.23], [3.843, 0.791, 23.387], [7.621, 0.793, 22.002], [2.208, 5.993, 18.459], [1.26, 9.54, 22.285], [6.511, 6.042, 22.289], [4.88, 7.801, 19.681], [10.117, 7.799, 19.712], [10.347, 0.797, 21.802], [2.375, 4.293, 22.0], [10.386, 9.544, 23.753], [10.384, 2.545, 23.755], [1.009, 5.928, 20.137], [10.388, 6.042, 23.761], [1.927, 2.532, 16.236], [3.72, 2.5, 19.852], [5.658, 0.86, 16.438], [10.098, 4.25, 19.692], [7.625, 4.294, 21.999], [3.696, 6.122, 19.892], [0.894, 4.292, 18.075], [6.253, 6.094, 20.086], [5.096, 0.792, 21.805], [7.947, 6.042, 23.818], [5.137, 9.543, 23.763], [1.022, 2.632, 20.09], [7.451, 2.77, 18.423], [9.092, 0.793, 23.387], [3.81, 9.533, 19.757], [5.137, 6.04, 23.758], [9.096, 7.791, 23.389], [2.38, 7.792, 21.999], [3.843, 4.29, 23.389], [7.944, 2.544, 23.816], [7.627, 7.791, 22.001], [6.507, 2.543, 22.289], [7.946, 9.541, 23.816], [10.224, 0.703, 19.629], [1.178, 0.871, 18.23], [6.508, 9.541, 22.29], [7.009, 2.504, 16.48], [8.954, 9.5, 20.086], [1.258, 2.543, 22.286], [4.63, 2.191, 15.407], [9.094, 4.293, 23.388], [2.372, 0.792, 21.998], [2.301, 2.547, 18.295], [1.26, 6.043, 22.289], [8.15, 7.813, 14.778], [7.546, 6.097, 18.42], [5.102, 7.798, 21.808], [5.134, 2.542, 23.757], [7.268, 9.878, 16.418], [10.243, 0.315, 14.705], [2.94, 7.54, 15.967], [0.74, 4.274, 15.869], [5.636, 4.131, 15.812], [6.44, 0.821, 18.415], [4.701, 9.858, 15.568], [2.003, 9.163, 15.958], [1.939, 6.022, 16.242], [8.03, 5.913, 14.703], [0.513, 5.167, 11.844], [6.628, 4.968, 14.124], [3.549, 7.584, 17.763], [2.859, 1.028, 13.134], [9.534, 5.014, 14.878], [6.133, 8.091, 15.771], [6.119, 4.368, 18.167], [9.201, 0.169, 17.896], [2.249, 9.508, 18.256], [2.823, 0.752, 15.195], [9.383, 9.359, 16.002]]}, "notes_on_the_results": {"known_limit": "Where our DFT code holds a lanthanide's 4f shell in the core, it uses pslibrary's PAW files with an added f projector. That projector was set by agreement with VASP, so a repeat in VASP isn't wholly independent. "}, "run_times": ["melt and quench of 2 cells with the learned potential PET-MAD, 64 runs (165 atoms): 1,990 to 5,839 s each on 4 vCPUs (AMD EPYC, Intel Xeon).", "r²SCAN relaxation in our DFT code, 128 runs (165 atoms): 114 to 1,464 s each on 16 vCPUs (AMD EPYC, Intel Xeon).", "HSE06 single point in our DFT code, 4 runs (165 atoms): 517 to 882 s each on 16 vCPUs (AMD EPYC)."]}